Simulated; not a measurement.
{"formula": "Ca3Cu4Sb4", "space_group": "P-3m1", "property": "orbital make-up of the electronic states", "method": {"name": "r²SCAN, with Löwdin's projections of the states", "program": "our DFT code", "known_error": "In our tests on 61 crystals, our DFT code and VASP agreed within 0.05 eV on a centre and 1 point on a share nine times in ten, but another choice of orbitals often changes a share by 10 to 60% of itself, and typically moves a centre by 0.1 eV, or by 0.3 for an early metal's d and 0.7 for a metal's p."}, "notes": ["Our DFT code projects the states on free atoms' orbitals, made orthogonal by Löwdin's method, and our own script averages over energy, so counts and shares are approximate.", "A shell's centre is the mean energy of the middle 80% of its filled states, over all its element's atoms, and its marks are the means around their 10% and 90% points. Its count includes its share of the bonds, so a formally empty shell has one too.", "Energies are from the Fermi level, and states are counted down to −12 eV, or −17 for Sb 5s and Sb 5p. A shell may have gaps between its marks, so its centre is a mean and needn't be a level. Weight in a distant band can pull a mark far out, and the centre too.", "Densities of states are of both spins, and are converged to about 5%, except beside narrow peaks and in dips. Those at the Fermi level are averaged over about 0.1 eV, so beside a steep edge they take in its tail.", "The rest of the states lies in shells that aren't named, such as most elements' outer s, or in no orbital, as between the atoms. Most metals' empty p shells aren't projected on, so their neighbours' counts and shares take in part of that weight.", "The empty d shell of Ca is projected on for the shares, and not for the counts.", "The d shell of Ca is wide enough to take in part of the neighbours' states, so its weight at the Fermi level can be too high.", "These states are calculated without spin–orbit coupling, which would split Sb 5p."], "structure": {"cell": {"a": 4.395, "c": 15.3}, "sites": [["Ca", "1a", 0, 0, 0], ["Ca", "2c", 0, 0, 0.2739], ["Cu", "2d", "1/3", "2/3", 0.1455], ["Cu", "2d", "1/3", "2/3", 0.5723], ["Sb", "2d", "1/3", "2/3", 0.4003], ["Sb", "2d", "1/3", "2/3", 0.8648]], "relaxed_in": "r²SCAN", "starting_structure": "a calculated one from the Open Quantum Materials Database"}, "values": {"filled_shells": {"Cu 3d": {"electrons_per_atom": 9.8, "centre_eV": -2.93, "lower_mark_eV": -3.7, "upper_mark_eV": -2.0}, "Sb 5s": {"electrons_per_atom": 1.7, "centre_eV": -9.51, "lower_mark_eV": -10.3, "upper_mark_eV": -5.8}, "Sb 5p": {"electrons_per_atom": 4.4, "centre_eV": -2.59, "lower_mark_eV": -4.7, "upper_mark_eV": -0.6}}, "states_at_the_fermi_level_per_eV_per_atom": 0.3, "mean_states_per_eV_per_atom_in_ranges_from_the_fermi_level": {"−1.5 to 0 eV": 0.55, "−0.3 to 0 eV": 0.41, "0 to 0.3 eV": 0.25, "0 to 1.5 eV": 0.21}, "shares_at_the_fermi_level_percent": {"Sb 5p": 57, "Cu 3d": 18, "Ca 3d": 17, "Sb 5s": 1, "the rest": 7}, "states_at_the_fermi_level_per_eV_per_atom_of_its_element": {"Ca 3d": 0.19, "Cu 3d": 0.15, "Sb 5s": 0.012, "Sb 5p": 0.47}}, "ground_state": {"method": "r²SCAN", "program": "our DFT code", "energy_above_hull_meV_per_atom": 50, "magnetic_order": "none"}, "notes_on_the_results": {"notes": ["Within 1.5 eV of the Fermi level the density of states, per eV and atom and averaged over about 0.1 eV, is highest (0.77) at −1.00 eV. Within 1.5 eV of the Fermi level it is lowest (0.084) at +0.95 eV."]}, "run_times": {"this_property": ["Our DFT code, r²SCAN single point with density of states, 2 runs (11 atoms, 243 k-points, 1,445-point k-mesh for the density of states): 20 to 21 s each on 16 vCPUs (AMD EPYC).", "Of these, the runs added for the analysis of the shells (methods run: r²SCAN) used 5.6 vCPU-minutes.", "Of these, the runs added for the analysis of the Fermi level (methods run: r²SCAN) used 5.3 vCPU-minutes.", "A calculation may also rest on runs that weren't added for it."]}}